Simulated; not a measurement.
{"formula": "LaCuO3", "space_group": "Pm-3m", "property": "surface energy and band edges", "of": {"face": "(2 2 1)", "termination": "half a plane of CuO2, with LaO at 0.64 Å beneath it as cut"}, "method": {"name": "r²SCAN on a slab", "program": "dft", "known_error": "Magnets with a gap are untested, and on ten faces of other crystals ionisation energies were on average 0.8 eV too low in r²SCAN and 0.4 eV off in HSE06, and up to 1.7 and 1.1 too low."}, "notes": ["Those differ slightly, which adds to the error of any difference between the runs, and can by itself fail a check.", "The slab was started in the crystal's magnetic order, and no other was tried at the face.", "The band edges are the crystal's own, and leave out the face's states in the gap.", "The moments are sizes, for each element's outermost atoms, however deep those lie. Each is within a sphere whose radius is about 0.4 of its atom's shortest bond, so a change in that bond at the face changes the value by that alone.", "The cut leaves half of one plane on each side, and a face that ends in a whole plane can have very different values.", "The cut breaks 27.1 La–O (2.72 Å) and 11.3 Cu–O (1.92 Å) bonds per nm², for the two new faces together.", "The slab's atoms weren't shaken in DFT, so any distortion that orders the orbitals at the face may have been missed. In our tests with a U on six faces whose ions have a choice of orbitals, shaking lowered two surface energies, by 12 and 23%.", "The slab is bare and stoichiometric. A learned potential (PET-OMat) chose its cut and starting positions, from which r²SCAN relaxed it, with its middle held. A reconstruction may have been missed.", "The remaining notes are on the crystal's structure and ground state.", "A real form can lie above another if it is made at high pressure or temperature. DFT can also misrank two forms, as r²SCAN puts rutile above anatase, and hcp Co above bcc.", "r²SCAN can choose the wrong magnetic order, or give one to a crystal that really has none."], "caution": "Some of these results are doubtful; see the notes after them.", "values": {"surface_energy_J_per_m2": null, "ionisation_energy_eV": 5.27, "electron_affinity_eV": 5.13, "gap_at_face_eV": 0.03, "filled_surface_states_above_valence_top_eV": 0.1, "tensile_surface_stress_averaged_over_directions_N_per_m": 0.7, "outer_atoms_move_out_from_slab_middle_A": {"Cu": -0.39, "O": -0.31}, "moment_within_spheres_of_topmost_atoms_μB": {"Cu": 0.38}, "their_moment_within_spheres_in_the_crystal_μB": {"Cu": 0.67}}, "structure": {"cell": {"a": 3.841}, "sites": [["La", "1a", 0, 0, 0], ["Cu", "1b", 0.5, 0.5, 0.5], ["O", "3c", 0, 0.5, 0.5]], "relaxed_in": "r²SCAN", "starting_structure": "a measured one from the Crystallography Open Database", "slab": {"atoms": 120, "thickness_A": 15.4, "surface_cell": {"a": 5.43, "b": 16.3, "gamma": 90.0}}}, "ground_state": {"method": "r²SCAN", "program": "dft", "energy_above_hull_meV_per_atom": 18, "magnetic_order": "antiferromagnetic"}, "notes_on_the_results": {"notes": ["Relaxed in a learned potential, the crystal would itself distort in this face's cell. That may have lowered the surface energy by up to 0.16 J/m², so it isn't given as a value. The slab's free planes may have distorted too, so its other values are less sure.", "A calculation of the band edges in HSE06 failed.", "The surface stress isn't converged with thickness: a thinner slab gives 1.5 N/m.", "The remaining notes are on the crystal's structure and ground state.", "The crystal's relaxation began in space group P4/mmm with 5 atoms in the primitive cell, and ended within 0.03 Å of the higher symmetry of space group Pm-3m.", "The crystal lies 18 meV per atom above another structure of this formula, a measured one (COD 1551940) in space group R-3c.", "Without a U, the gap in r²SCAN of a compound with moments on an open d shell can be several times too narrow."]}, "run_times": {"this_property": ["The learned potential PET-OMat, first guess at the structure, which DFT may not use (10 atoms): 6 s on 4 vCPUs (AMD EPYC).", "The learned potential PET-OMat, screening and relaxations of candidate slabs, 2 runs (at most 96 atoms): 71 s (1 face) and 3.2 min (7 faces) on 16 vCPUs (AMD EPYC).", "r²SCAN single point, 5 runs (spin-polarised): from 26 s (10 atoms, 324 k-points) to 8.0 min (120 atoms, 12 k-points, cell with vacuum) on 16 vCPUs (AMD EPYC), summing to 15 min.", "r²SCAN single point, 4 runs (40 k-points, spin-polarised, cell with vacuum): from 5.7 min (80 atoms) to 9.6 min (120 atoms) on 32 vCPUs (AMD EPYC), summing to 31 min.", "r²SCAN single point (120 atoms, 40 k-points, spin-polarised, cell with vacuum): 1.8 h on 32 vCPUs (Intel Xeon).", "r²SCAN relaxation in a fixed cell, 4 runs (80 atoms, spin-polarised, cell with vacuum): from 5.0 min (10 k-points, 7 steps) to 8.7 min (21 k-points, 5 steps) on 16 vCPUs (AMD EPYC), summing to 24 min.", "r²SCAN relaxation in a fixed cell, 2 runs (120 atoms, 21 k-points, spin-polarised, cell with vacuum): 11 min (7 steps) and 15 min (10 steps) on 32 vCPUs (AMD EPYC).", "r²SCAN relaxation in a fixed cell (80 atoms, 21 k-points, spin-polarised, cell with vacuum, 4 steps): 56 min on 16 vCPUs (AMD EPYC).", "HSE06 single point with band energies (10 atoms, 75 k-points, bands at 3 k-points, spin-polarised): 19 s on 16 vCPUs (AMD EPYC).", "r²SCAN single point with band energies, 2 runs (10 atoms, bands at 1 k-point, spin-polarised): 7 s (75 k-points) and 9 s (6×6×6 k-mesh) on 4 vCPUs (AMD EPYC).", "r²SCAN single point with band energies (120 atoms, 40 k-points, bands at 22 k-points, spin-polarised, cell with vacuum): 14 min on 32 vCPUs (AMD EPYC).", "HSE06 single point, with its SCF unconverged, 3 runs (80 atoms, 8 k-points, spin-polarised, cell with vacuum): 22 to 54 min each on 32 vCPUs (AMD EPYC), summing to 1.7 h.", "HSE06 single point, unfinished (80 atoms, 8 k-points, spin-polarised, cell with vacuum): 5.0 h on 32 vCPUs (AMD EPYC).", "Together these used 337 vCPU-hours.", "These runs were for 2 cuts of its faces together."]}}